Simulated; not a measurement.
{"formula": "Ag2RuO4", "space_group": "Pnma", "property": "relaxed structure and formation energy", "method": {"name": "r²SCAN", "program": "dft", "known_error": "On oxides and halides in our tests, it missed measured formation enthalpies by 0.07 eV per atom and volumes by 1% on average. Its competing phases and elements may have used any of our builds. Put on one zero, their energies agreed within 0.13 meV per atom in nine of ten, but about one magnetic run in fifty ended in another state."}, "notes": ["A learned potential took the relaxation's first steps, and DFT finished it. No distortion of lower symmetry was looked for, except any that an order of spins or orbitals brings, so the crystal may be unstable against one.", "The hull is built from a list of measured and predicted phases of these elements, in the same method. Most of those were relaxed by a learned potential and then loosely by DFT, which in a few left the potential's cell as it was.", "In our tests the cohesive energies of 22 transition metals missed by 0.4 eV per atom on average, and a compound carries its elements' errors in proportion.", "A label such as O1 counts that element's sites, in the structure's order.", "The formation energy is relative to fcc Ag, hcp Ru and O₂ molecules.", "The calculation leaves out spin–orbit coupling, which is strong on Ru, and can change or remove the moments, and with them the order and any gap.", "r²SCAN can choose the wrong magnetic order, or give one to a crystal that really has none."], "caution": "Some of these results are doubtful; see the notes after them.", "structure": {"cell": {"a": 7.074, "b": 9.338, "c": 5.492}, "sites": [["Ag", "8d", 0.0372, 0.0764, 0.2237], ["Ru", "4c", 0.2543, 0.25, 0.7527], ["O", "4c", 0.0032, 0.25, 0.9185], ["O", "4c", 0.3531, 0.25, 0.0475], ["O", "8d", 0.2049, 0.0804, 0.6141]], "relaxed_in": "r²SCAN", "before_relaxation": {"source": "a calculated one from the Open Quantum Materials Database", "space_group": "Pnma", "cell": {"a": 7.067, "b": 9.311, "c": 5.484}, "sites": [["Ag", "8d", 0.0423, 0.0788, 0.2284], ["Ru", "4c", 0.2525, 0.25, 0.7533], ["O", "4c", 0.0012, 0.25, 0.9187], ["O", "4c", 0.3528, 0.25, 0.0573], ["O", "8d", 0.2051, 0.0741, 0.6176]]}}, "values": {"formation_energy_eV_per_atom": -0.618, "energy_above_hull_meV_per_atom": 0, "cohesive_energy_eV_per_atom": 3.96, "band_gap_eV": 0.61, "gap_is_direct": false, "least_direct_gap_eV": 0.63, "density_g_per_cm3": 6.97, "volume_Å3_per_atom": 12.96, "magnetic_order": "antiferromagnetic", "kind_of_order_is_decided_in_this_method": true, "net_moment_μB_per_formula_unit": 0.0, "dimensions_of_bonding": 3, "is_polar": false, "nearest_neighbours_Å": {"Ru–O": 1.76, "Ag–O": 2.34}, "neighbours": {"Ag": "7 O (5 at 2.34 to 2.45 and 2 at 2.93 to 3.00 Å) and 1 Ag at 2.89 Å [1 more O at 3.16 Å]", "Ru": "5 O (1 at 1.76, 2 at 1.79 and 2 at 2.00 Å) [RuO₅ trigonal bipyramid]", "O1": "2 Ru at 2.00 Å (125° apart) and 2 Ag at 2.34 Å", "O2": "1 Ru at 1.76 Å and 4 Ag (2 at 2.43 and 2 at 2.93 Å)", "O3": "1 Ru at 1.79 Å and 4 Ag (2 at 2.42, 1 at 2.45 and 1 at 3.00 Å)"}, "shortest_distances_of_other_pairs_Å": {"Ag–Ru": 3.39, "Ru–Ru": 3.54}, "lowest_mixture_of_other_formulas": [{"formula": "AgRuO3", "space_group": "R-3c", "share_of_atoms": 0.714, "formation_energy_eV_per_atom": -0.802, "structure_is_from": "our own calculations"}, {"formula": "AgO", "space_group": "P2_1/c", "share_of_atoms": 0.286, "formation_energy_eV_per_atom": -0.156, "structure_is_from": "the Materials Project"}], "energy_above_that_mixture_meV_per_atom": -1}, "notes_on_the_results": {"notes": ["Through its 7 O, Ag shares faces with 3 Ag, edges with 2 Ag and 2 Ru, and corners with 6 Ag and 4 Ru. Through its 5 O, Ru shares edges with 4 Ag, and corners with 8 Ag and 2 Ru (Ru–O–Ru 125°).", "Another structure of this formula, one built by analogy with a form of Ag₂IrO₄, in space group C2/m, lies 21 meV per atom above the crystal.", "The band gap is indirect, from a point near k = (0, 0, 0.29) to Γ. The least direct gap lies at a point near k = (0, 0, 0.23). Here k is in the reciprocal axes of the conventional cell.", "Without a U, the gap in r²SCAN of a compound with moments on an open d shell can be several times too narrow."]}, "run_times": {"relaxation_and_ground_state": ["The learned potential PET-MAD, first guess at the structure, which DFT may not use (28 atoms): 15 s on 4 vCPUs (AMD EPYC).", "r²SCAN single point, 2 runs (28 atoms): 30 s (48 k-points, light settings) and 60 s (36 k-points, spin-polarised) on 4 vCPUs (Intel Xeon).", "r²SCAN single point, 23 runs (spin-polarised): from 7 s (28 atoms, 48 k-points, light settings) to 1.9 min (56 atoms, 32 k-points, light settings) on 16 vCPUs, summing to 13 min.", "r²SCAN relaxation, 3 runs (spin-polarised): from 49 s (28 atoms, 48 k-points, 6 steps) to 2.4 min (56 atoms, 36 k-points, 7 steps) on 16 vCPUs (Intel Xeon), summing to 4.3 min.", "r²SCAN single point with band energies, 2 runs (28 atoms, 120 k-points, spin-polarised): 68 s (bands at 14 k-points) and 93 s (bands at 90 k-points) on 16 vCPUs (Intel Xeon).", "Together these used 5.5 vCPU-hours."]}}